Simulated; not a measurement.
{"material": "amorphous Ge₅₀Si₅₀ oxide", "nominal_atomic_percent": {"Ge": 16.67, "O": 66.67, "Si": 16.67}, "how_its_cells_were_made": "The learned potential PET-MAD-S 1.6 cooled 6 melts of about 102 atoms (starting temperature 3800 to 4300 K) at 84 to 94 K/ps, with its pressure corrected to DFT's, to 45% of their starting temperature, and then to 300 K in a few ps. VASP, in r²SCAN+rVV10 without spin, then relaxed each glass's atoms and volume at 0 K. Springs kept the hot anions from pairing. So fast a quench leaves more disorder than a real glass has, and the composition may really crystallise or unmix.", "cell": "Number 3 of 6. One cell's values scatter about the glass's.", "atoms_in_the_cell": {"Ge": 17, "O": 68, "Si": 17}, "structure": {"method": "A learned potential's quench, last relaxed in r²SCAN+rVV10 by our DFT code.", "cubic_cell_side_angstrom": 11.601, "positions_angstrom": {"Ge": [[3.87, 2.43, 9.03], [9.73, 5.7, 10.95], [3.27, 5.63, 5.32], [5.91, 3.16, 2.91], [8.76, 4.37, 2.94], [5.18, 9.13, 9.03], [3.06, 6.79, 8.33], [10.01, 0.05, 1.08], [8.6, 2.68, 0.36], [9.4, 9.47, 3.07], [10.69, 6.75, 1.99], [6.4, 11.27, 6.69], [5.57, 3.46, 11.49], [7.61, 8.28, 11.05], [5.35, 4.99, 8.95], [1.25, 8.62, 9.9], [3.0, 11.2, 9.67]], "O": [[0.76, 2.35, 3.97], [2.72, 5.82, 6.94], [11.13, 8.58, 10.09], [9.18, 5.88, 2.19], [4.05, 8.21, 8.06], [7.05, 4.41, 3.29], [6.57, 7.69, 5.82], [10.43, 10.8, 8.86], [5.91, 10.61, 1.85], [8.83, 10.72, 1.99], [10.33, 8.46, 1.99], [0.76, 0.97, 8.21], [0.13, 10.65, 6.47], [1.73, 10.13, 9.12], [1.49, 7.25, 8.87], [11.09, 6.23, 0.34], [4.47, 0.31, 3.69], [2.49, 4.22, 4.68], [0.87, 8.77, 4.69], [9.94, 4.58, 6.92], [4.97, 2.84, 4.34], [8.69, 9.56, 10.5], [6.94, 2.4, 11.52], [4.34, 0.92, 1.13], [2.21, 8.36, 11.32], [6.11, 6.0, 7.77], [5.02, 5.6, 5.32], [3.8, 0.73, 8.6], [10.29, 10.23, 4.35], [5.05, 3.41, 8.17], [1.05, 11.32, 4.02], [9.94, 5.51, 9.24], [8.26, 8.51, 3.95], [4.2, 2.73, 10.72], [1.9, 1.25, 1.94], [7.56, 0.66, 7.53], [5.22, 0.82, 6.16], [6.49, 1.54, 2.52], [2.72, 6.94, 4.34], [2.37, 0.58, 10.97], [9.37, 4.01, 11.2], [7.64, 5.3, 5.79], [9.32, 1.17, 11.54], [3.86, 5.75, 9.48], [2.7, 10.47, 1.29], [6.01, 10.13, 7.91], [8.27, 2.73, 6.02], [9.66, 4.29, 4.4], [10.9, 10.69, 11.53], [11.38, 3.36, 8.82], [2.31, 3.08, 8.73], [6.17, 4.79, 10.48], [8.37, 6.74, 11.13], [2.9, 1.7, 5.39], [7.01, 8.44, 1.08], [8.84, 2.89, 8.54], [6.28, 8.14, 9.93], [0.27, 6.53, 3.26], [1.89, 8.27, 2.29], [4.36, 8.45, 1.27], [5.75, 8.61, 3.49], [0.92, 3.01, 6.49], [8.98, 2.91, 2.05], [10.07, 1.05, 7.02], [6.88, 10.3, 5.3], [10.97, 0.83, 2.28], [4.31, 10.14, 10.19], [5.07, 3.85, 1.52]], "Si": [[1.77, 2.85, 5.13], [11.15, 0.01, 7.65], [8.85, 4.24, 5.8], [5.33, 0.42, 2.31], [4.41, 1.4, 4.89], [2.81, 8.88, 1.13], [10.25, 9.94, 10.23], [2.82, 0.43, 0.92], [6.84, 8.79, 4.68], [5.74, 9.0, 1.91], [8.66, 1.81, 7.3], [0.95, 2.58, 8.05], [9.99, 4.09, 8.46], [6.31, 6.13, 6.15], [1.42, 7.63, 3.68], [0.76, 1.01, 3.06], [0.21, 10.24, 4.9]]}}, "density": {"method": "The volume that VASP's r²SCAN+rVV10 gave after the learned potential's quench.", "known_error": "It was 4% from the measured density (root mean square) in 45 oxide glasses and dense films.", "g_per_cm3": 2.98}, "thermal_conductivity": {"method": "Calculated by the harmonic theory of Allen and Feldman, in r²SCAN+rVV10 without spin, by our plane-wave PAW DFT code. That relaxed the cell's atoms again at its volume, to 0.003 eV/Å, and found its force constants by perturbation theory, at 500 eV and Γ. They were interpolated to 4×4×4 wavevectors, with the long-ranged forces of the Born charges. A mode's diffusivity sums its couplings to the others by the heat flux, and we gave that sum's delta function a Gaussian's standard deviation of 1.3 meV, which is four spacings of the lower half of the modes. The modes have Bose–Einstein statistics, and the structure is frozen at every temperature. Anharmonicity, the long free paths of sound waves, any electrons' heat and a film's interfaces are left out.", "known_error": "It usually reads low, and it failed its check on films. For about 55 bulk oxide glasses at room temperature, it gave a median 0.8 of the measured value, and 0.65 to 1.1 for eight in ten. About a quarter of those were measured as diffusivities, which we multiplied by our own heat capacities. For 19 oxide and nitride films the median was 0.8 too, but that range was 0.5 to 1.6, and it predicted the changes between one laboratory's films no better than assuming none. In–Zn and In–Ga–Zn oxides read 0.45 to 0.75, and no oxide of Hf or Zr could be checked. Other temperatures are nearly unchecked, and the cold values can be much lower still, as Si₃N₄'s was at 100 K.", "at_300_k_w_per_m_k": 0.681, "along_x_y_and_z_at_300_k_w_per_m_k": [0.597, 0.695, 0.751], "by_temperature_w_per_m_k": {"100 K": 0.407, "150 K": 0.525, "200 K": 0.597, "250 K": 0.645, "300 K": 0.681, "400 K": 0.729, "500 K": 0.76, "600 K": 0.78}}, "dielectric_response": {"method": "Perturbation theory in r²SCAN+rVV10 by our DFT code, on a shifted 2×2×2 mesh, with the ions' part from the harmonic modes at Γ. One soft mode can dominate that part in a cell.", "known_error": "These weren't themselves checked against measurements. In 356 oxide cells both constants were a median 2% above those of a method in VASP, whose static constant erred by about 25% against measured oxides. That one was 1.6 to 1.8 times too high for five of nine films with much La or Zr, and only 0.4 to 0.6 of the four highest measured constants, those of Nb₂O₅, SrTa₂O₆, LaLuO₃ and a bismuth borate.", "electronic_dielectric_constant": 2.38, "static_dielectric_constant": 4.62, "mean_born_charges_e": {"Ge": 3.23, "O": -1.64, "Si": 3.31}}, "run_times": ["r²SCAN+rVV10 relaxation, perturbation theory with a field and Allen–Feldman sums in our DFT code (102 atoms): 564 s on 16 vCPUs (AMD EPYC)."]}